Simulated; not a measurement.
{"material": "amorphous SiO₂/largely crystalline HfO₂ with an oxide layer of 75% Li and 25% Sr", "family": "dipole layers between amorphous silica and largely crystalline hafnia", "design": {"dopant": "Sr", "codopant": "Li", "share": 75}, "added_cations_1e14_per_cm2": {"Li": 5.44, "Sr": 1.81}, "method": "Learned potentials made this structure. NEP89 quenched the two films, and PET-MAD relaxed them, and then, with every mass set to 25 u, melted the middle of the stack at 5000 K, held it at 3200 K for 4.5 ps, cooled it to 1400 K in 9 ps and then to 100 K, and relaxed it. r²SCAN at 500 eV (PAW, Γ point, dipole correction) then relaxed it for up to 12 steps, towards 0.12 eV/Å. Atoms tagged 0 stayed where the potentials put them, and those tagged 2 moved as one body. The undoped stacks' and crystalline oxides' values were calculated beforehand in the DFT code, with the same PAW files. A threshold shift is the vacuum step of a blank, which is the same stack with a layer of HfO₂, less this stack's.", "check_against_measurements": "This method missed its check: for six elements, differences between mean shifts were 0.32 V off, where 0.25 was allowed and predicting no change gives 0.44. That supports a large change's direction, and not its size. The other quantities are unchecked. No measured shift was compared for Li. Measured with Sr alone, in other stacks: the most negative of five caps of unknown dose (Kirsch et al., Applied Physics Letters, 2008), whose shifts were 0.25 to 0.6 V in size (Sivasubramani et al., VLSI Symposium 2007).", "limits": "There is no silicon channel, gate metal or fixed charge, and the layer was put at the interface by hand. The potentials have no explicit long-range electrostatics. PET-MAD's energies favour large dipoles more than r²SCAN's do, so it probably exaggerates differences between layers. The slab's free faces can set its gap. The melt's height is fixed by an assumed volume for each oxide, which the added thickness mostly repeats.", "note": "This is one small glass. Its step scatters from glass to glass by 0.6 to 1.2 V, depending on the layer, so only the mean of many is a prediction. A state's shares are as the DFT code divides it among the atoms, and another division would give other shares.", "zero_of_the_shifts": "The blank only adds HfO₂ to HfO₂, which should shift nothing, yet its vacuum step lies 0.26 ± 0.05 V from that of the stack with no layer, for an unknown cause. So the zero of these shifts is unsure by about that much, and those from the blank were mostly more negative than the measured ones.", "threshold_shift_of_all_cells_V": {"mean": -1.035, "standard_error": 0.076, "cells": 128, "mean_from_the_stack_with_no_layer": -0.77}, "r2SCAN": {"vacuum_step_hafnia_less_silica_eV": 0.217, "slab_gap_eV": 3.807, "highest_filled_state_shares": {"O": 0.92, "Si": 0.0, "Hf": 0.04, "Li": 0.02, "Sr": 0.02}, "lowest_empty_state_shares": {"O": 0.69, "Si": 0.29, "Hf": 0.0, "Li": 0.02, "Sr": 0.01}, "threshold_shift_V": -2.072, "largest_force_left_eV_per_angstrom": 0.096, "dopants": {"Li": {"effective_coordination_number": 2.84, "oxygen_bond_angstrom": 1.901, "share_of_its_oxygens_on_Si": 0.55, "share_of_its_oxygens_on_Hf": 0.55}, "Sr": {"effective_coordination_number": 3.94, "oxygen_bond_angstrom": 2.441, "share_of_its_oxygens_on_Si": 0.38, "share_of_its_oxygens_on_Hf": 0.62}}, "Si_O_Si_bridges": 45, "oxygens_on_one_Si": 6, "O_O_bonds": 0}, "structure_from_the_learned_potentials": {"cell_angstrom": [10.5, 10.5, 28.0], "elements": "O O O O O O O O O O Si O O Si O Si O Si Si Si O O Si O Si Si O O O O O O O O O Si Si Si Si O O O O Si Si Si Si O O O O O O Si O Si Si Si O Si Si O O O Si O O O O O O O Hf O O Hf O O O Hf Hf O Hf O Hf Hf Hf Hf O Hf O O Hf O O O Hf Hf Hf O O O O O O O O O O O O Hf Hf O Hf Hf O O O Hf O O Hf O O O O O Hf O O O O O O Hf O O Hf O O O O Hf Li Sr Li Li Li Li O O O O Li Sr O", "tags": "0000001010011001100101110011100000010111111100110101001010111010101111111112112222111122112121221122222111122212112212111111212121221221221122221111111111111", "positions_angstrom": [[5.554, 1.892, 6.338], [6.562, 4.452, 5.829], [10.26, 9.547, 7.775], [0.335, 1.472, 8.894], [4.855, 10.169, 7.702], [3.696, 0.195, 5.361], [9.787, 4.034, 11.798], [0.95, 10.071, 5.448], [1.317, 9.239, 12.806], [6.982, 8.707, 7.803], [5.445, 3.518, 6.632], [1.259, 8.468, 15.28], [4.556, 0.703, 11.527], [2.313, 3.588, 6.265], [0.058, 5.784, 8.04], [3.486, 7.371, 9.755], [1.765, 4.98, 12.26], [0.138, 5.9, 6.426], [1.889, 1.726, 8.497], [4.763, 7.639, 13.615], [4.656, 7.613, 8.607], [2.025, 7.188, 9.082], [2.287, 8.989, 14.136], [8.01, 3.82, 9.802], [2.177, 0.62, 5.821], [10.296, 10.442, 9.103], [7.194, 4.446, 12.3], [2.047, 1.17, 11.974], [7.977, 2.042, 11.685], [8.821, 9.131, 5.744], [3.919, 3.954, 6.174], [5.776, 3.847, 8.222], [0.394, 7.495, 6.076], [2.238, 0.575, 7.43], [6.264, 9.827, 5.562], [4.798, 9.598, 11.296], [7.304, 8.705, 6.189], [3.317, 1.722, 11.171], [0.93, 5.997, 9.364], [10.208, 6.134, 13.41], [8.864, 0.068, 9.923], [6.282, 5.672, 10.228], [3.546, 8.727, 10.687], [2.77, 4.708, 11.002], [7.601, 5.665, 6.272], [6.919, 4.729, 9.026], [8.627, 0.547, 11.517], [5.272, 8.879, 12.648], [7.612, 5.646, 7.894], [3.69, 6.016, 10.663], [9.173, 5.46, 5.825], [10.091, 0.662, 12.214], [2.057, 3.175, 7.813], [10.387, 9.056, 6.232], [0.823, 9.873, 10.268], [5.102, 0.3, 6.218], [6.546, 5.911, 11.855], [5.566, 8.991, 8.568], [1.763, 4.633, 9.743], [0.98, 10.438, 11.808], [8.283, 3.604, 11.398], [7.103, 7.134, 5.735], [5.247, 6.212, 12.876], [1.957, 2.213, 5.399], [0.143, 5.417, 12.103], [1.336, 4.87, 5.915], [5.929, 9.417, 10.103], [7.563, 7.095, 12.138], [3.589, 3.336, 11.406], [0.06, 6.302, 10.696], [3.02, 1.574, 9.611], [7.694, 10.038, 12.282], [4.836, 3.031, 16.992], [10.283, 1.537, 16.911], [8.388, 6.826, 18.931], [1.36, 7.182, 21.106], [1.388, 4.445, 18.65], [8.372, 4.215, 18.813], [8.36, 5.817, 22.582], [10.11, 4.517, 22.211], [4.862, 1.933, 21.109], [4.862, 5.814, 22.578], [10.05, 5.383, 18.524], [9.773, 9.165, 17.574], [1.338, 3.031, 17.044], [8.369, 7.806, 16.912], [6.608, 9.766, 22.208], [6.613, 4.521, 22.209], [6.675, 3.97, 16.948], [6.429, 0.355, 18.399], [6.608, 8.293, 20.816], [3.107, 4.357, 16.823], [1.359, 1.931, 21.11], [1.345, 6.952, 18.998], [1.359, 8.622, 22.631], [8.358, 0.564, 22.586], [5.093, 7.967, 17.142], [10.264, 0.377, 18.465], [10.108, 9.768, 22.209], [3.111, 3.043, 20.825], [10.11, 3.043, 20.823], [8.357, 8.623, 22.628], [4.863, 3.374, 22.636], [3.19, 10.22, 14.496], [8.48, 7.88, 14.978], [4.904, 6.963, 18.952], [6.637, 6.62, 16.98], [4.856, 0.564, 22.581], [10.11, 8.293, 20.819], [3.11, 8.294, 20.819], [3.088, 1.722, 16.987], [8.359, 7.181, 21.104], [3.116, 5.605, 18.473], [1.475, 2.963, 15.079], [4.859, 7.182, 21.104], [3.111, 4.517, 22.211], [1.355, 1.705, 18.998], [1.361, 5.813, 22.58], [4.577, 9.722, 18.08], [6.675, 5.335, 18.539], [10.179, 6.688, 16.93], [4.82, 4.423, 18.648], [1.164, 8.051, 17.266], [3.119, 7.187, 17.047], [8.361, 3.374, 22.636], [8.325, 1.281, 18.74], [10.107, 5.765, 20.624], [10.019, 4.046, 16.929], [8.36, 1.931, 21.111], [4.88, 1.682, 18.973], [1.359, 3.371, 22.639], [3.102, 0.516, 20.625], [6.372, 1.454, 16.782], [3.11, 5.766, 20.625], [10.106, 0.515, 20.626], [3.118, 0.526, 18.543], [4.86, 8.622, 22.632], [6.607, 0.516, 20.625], [8.384, 2.804, 16.985], [1.604, 9.744, 18.264], [1.357, 0.563, 22.583], [6.612, 5.766, 20.621], [6.613, 3.044, 20.822], [3.108, 9.769, 22.209], [2.958, 1.512, 15.027], [6.456, 1.656, 14.172], [8.434, 6.336, 13.854], [10.284, 7.634, 14.454], [10.229, 2.41, 14.617], [7.613, 8.611, 13.501], [3.14, 7.6, 13.666], [4.638, 2.95, 15.012], [8.412, 2.521, 15.071], [5.315, 7.891, 15.08], [7.604, 8.594, 11.022], [3.009, 4.702, 14.472], [6.918, 9.161, 17.446]]}, "structure_after_r2SCAN": {"cell_angstrom": [10.5, 10.5, 28.0], "elements": "O O O O O O O O O O Si O O Si O Si O Si Si Si O O Si O Si Si O O O O O O O O O Si Si Si Si O O O O Si Si Si Si O O O O O O Si O Si Si Si O Si Si O O O Si O O O O O O O Hf O O Hf O O O Hf Hf O Hf O Hf Hf Hf Hf O Hf O O Hf O O O Hf Hf Hf O O O O O O O O O O O O Hf Hf O Hf Hf O O O Hf O O Hf O O O O O Hf O O O O O O Hf O O Hf O O O O Hf Li Sr Li Li Li Li O O O O Li Sr O", "tags": "0000001010011001100101110011100000010111111100110101001010111010101111111112112222111122112121221122222111122212112212111111212121221221221122221111111111111", "positions_angstrom": [[5.554, 1.892, 6.338], [6.562, 4.452, 5.829], [10.26, 9.547, 7.775], [0.335, 1.472, 8.894], [4.855, 10.169, 7.702], [3.696, 0.195, 5.361], [9.884, 3.926, 11.666], [0.95, 10.071, 5.448], [1.345, 9.128, 12.706], [6.982, 8.707, 7.803], [5.445, 3.518, 6.632], [1.409, 8.289, 15.153], [4.606, 0.689, 11.499], [2.313, 3.588, 6.265], [0.058, 5.784, 8.04], [3.484, 7.382, 9.749], [1.813, 4.907, 12.226], [0.138, 5.9, 6.426], [1.889, 1.726, 8.497], [4.837, 7.53, 13.51], [4.656, 7.613, 8.607], [2.033, 7.188, 9.054], [2.379, 8.826, 13.98], [8.02, 3.792, 9.751], [2.177, 0.62, 5.821], [10.296, 10.442, 9.103], [7.322, 4.425, 12.245], [2.088, 1.111, 11.927], [8.023, 1.992, 11.62], [8.821, 9.131, 5.744], [3.919, 3.954, 6.174], [5.776, 3.847, 8.222], [0.394, 7.495, 6.076], [2.238, 0.575, 7.43], [6.264, 9.827, 5.562], [4.816, 9.578, 11.279], [7.304, 8.705, 6.189], [3.359, 1.698, 11.151], [0.963, 5.981, 9.349], [10.216, 5.989, 13.36], [8.871, 0.029, 9.912], [6.291, 5.654, 10.212], [3.544, 8.754, 10.655], [2.819, 4.697, 10.969], [7.601, 5.665, 6.272], [6.919, 4.729, 9.026], [8.673, 0.504, 11.506], [5.358, 8.776, 12.551], [7.612, 5.646, 7.894], [3.707, 6.032, 10.653], [9.173, 5.46, 5.825], [10.144, 0.6, 12.184], [2.057, 3.175, 7.813], [10.387, 9.056, 6.232], [0.854, 9.852, 10.215], [5.102, 0.3, 6.218], [6.636, 5.862, 11.818], [5.566, 8.991, 8.568], [1.826, 4.631, 9.699], [1.03, 10.374, 11.764], [8.355, 3.546, 11.332], [7.103, 7.134, 5.735], [5.331, 6.1, 12.805], [1.957, 2.213, 5.399], [0.195, 5.312, 12.057], [1.336, 4.87, 5.915], [5.946, 9.426, 10.084], [7.631, 7.064, 12.078], [3.636, 3.316, 11.375], [0.1, 6.25, 10.684], [3.038, 1.573, 9.59], [7.74, 9.997, 12.279], [5.034, 2.665, 16.819], [10.5, 1.16, 16.698], [8.587, 6.431, 18.734], [1.569, 6.772, 20.906], [1.592, 4.063, 18.44], [8.584, 3.836, 18.597], [8.569, 5.406, 22.382], [10.319, 4.107, 22.011], [5.072, 1.523, 20.91], [5.072, 5.403, 22.379], [10.257, 5.008, 18.312], [9.978, 8.791, 17.45], [1.542, 2.662, 16.844], [8.561, 7.469, 16.789], [6.817, 9.356, 22.008], [6.822, 4.11, 22.009], [6.879, 3.592, 16.752], [6.628, 0.003, 18.224], [6.818, 7.883, 20.617], [3.317, 3.999, 16.635], [1.568, 1.521, 20.911], [1.546, 6.561, 18.796], [1.568, 8.212, 22.432], [8.567, 0.154, 22.386], [5.29, 7.621, 17.008], [10.475, 0.018, 18.273], [10.317, 9.357, 22.01], [3.32, 2.632, 20.625], [10.319, 2.633, 20.623], [8.566, 8.212, 22.429], [5.073, 2.963, 22.436], [3.342, 10.032, 14.235], [8.604, 7.734, 14.87], [5.1, 6.57, 18.761], [6.826, 6.261, 16.764], [5.066, 0.154, 22.381], [10.319, 7.883, 20.619], [3.319, 7.884, 20.619], [3.29, 1.359, 16.778], [8.569, 6.771, 20.904], [3.317, 5.236, 18.277], [1.687, 2.646, 14.873], [5.068, 6.771, 20.905], [3.32, 4.107, 22.012], [1.562, 1.339, 18.793], [1.57, 5.402, 22.38], [4.769, 9.377, 17.877], [6.883, 4.956, 18.33], [10.374, 6.34, 16.718], [5.025, 4.045, 18.449], [1.363, 7.692, 17.1], [3.312, 6.822, 16.847], [8.57, 2.964, 22.436], [8.532, 0.919, 18.534], [10.316, 5.354, 20.424], [10.228, 3.683, 16.711], [8.569, 1.52, 20.911], [5.076, 1.32, 18.772], [1.568, 2.961, 22.439], [3.312, 0.105, 20.425], [6.556, 1.064, 16.582], [3.319, 5.356, 20.425], [10.315, 0.105, 20.426], [3.314, 0.172, 18.346], [5.069, 8.211, 22.432], [6.816, 0.105, 20.425], [8.6, 2.433, 16.789], [1.812, 9.384, 18.07], [1.566, 0.152, 22.384], [6.821, 5.355, 20.422], [6.822, 2.634, 20.622], [3.318, 9.358, 22.01], [3.17, 1.274, 14.826], [6.615, 1.27, 14.057], [8.48, 6.208, 13.798], [10.386, 7.49, 14.365], [10.426, 2.059, 14.452], [7.705, 8.496, 13.468], [3.223, 7.456, 13.485], [4.825, 2.624, 14.826], [8.604, 2.144, 14.881], [5.438, 7.757, 14.954], [7.604, 8.576, 11.001], [3.241, 4.384, 14.324], [7.114, 8.771, 17.389]]}, "run_times": ["melt and quench of 2 cells with the learned potential PET-MAD, 64 runs (157 atoms): 3,216 to 5,076 s each on 4 vCPUs (AMD EPYC).", "r²SCAN relaxation, 128 runs (157 atoms): 80 to 782 s each on 16 vCPUs (AMD EPYC, Intel Xeon).", "HSE06 single point, 4 runs (157 atoms): 375 to 654 s each on 16 vCPUs (AMD EPYC)."]}